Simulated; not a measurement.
{"formula": "AgAu5In2", "space_group": "Pbam", "property": "plasma frequency and Fermi velocity", "method": {"name": "r²SCAN", "program": "The DFT code and BoltzTraP2 26.3.1", "known_error": "In our tests on 28 metals, its plasma frequencies missed the measured ones by 13% in the median and were mostly too high, most of all in the magnets Fe and FeSn, at 1.7 and 2.6 times the measured."}, "notes": ["BoltzTraP2 interpolated the bands from 2142 irreducible k-points. The sums over the Fermi surface are at 300 K, without spin–orbit coupling. The plasma frequency is Drude's, unscreened. All electrons are taken to have one mean free path λ, which isn't calculated. Correlations that make electrons heavier are left out."], "values": {"plasma_frequency_eV": 7.34, "rms_fermi_velocity_1e5_m_per_s": 11.4, "resistivity_times_mean_free_path_1e-16_ohm_m2": 10.7, "lowest_plasma_frequency_eV": 7.28, "highest_plasma_frequency_eV": 7.43, "resistivity_times_mean_free_path_along_best_axis_1e-16_ohm_m2": 10.4, "resistivity_times_mean_free_path_along_worst_axis_1e-16_ohm_m2": 11.0}, "structure": {"cell": {"a": 5.842, "b": 11.726, "c": 4.3}, "sites": [["Ag", "2a", 0, 0, 0], ["Au", "2c", 0, 0.5, 0], ["Au", "4g", 0.0118, 0.251, 0], ["Au", "4h", 0.2305, 0.8798, 0.5], ["In", "4h", 0.2352, 0.6283, 0.5]], "relaxed_in": "r²SCAN", "starting_structure": "a calculated one from the Alexandria database"}, "ground_state": {"method": "r²SCAN", "program": "dft", "energy_above_hull_meV_per_atom": 42, "magnetic_order": "none"}, "notes_on_the_results": {"notes": ["The plasma frequency is 7.43 eV along a, 7.31 along c and 7.28 along b, with a root mean square of 7.34. On their own k-mesh, these sums have 0.29 states per eV and atom at the Fermi level.", "The resistivity times λ is 10.4 × 10⁻¹⁶ Ω m² along a, 10.9 along c and 11.0 along b, with a harmonic mean of 10.7."]}, "run_times": {"this_property": ["r²SCAN single point with band energies, 13 runs (16 atoms, 168 k-points): from 16 s (bands at 54 k-points) to 1.7 min (bands at 320 k-points) on 16 vCPUs, summing to 14 min.", "BoltzTraP2, band interpolation and Boltzmann transport, 5 runs (16 atoms, 8 bands): from 10 s (333 irreducible k-points) to 35 s (2,142 irreducible k-points) on 4 vCPUs (AMD EPYC), summing to 90 s.", "Together these used 3.8 vCPU-hours."]}}